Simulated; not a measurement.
{"material": "amorphous As₂₈Ge₂₀Se₂₈Te₂₄", "family": "selector and phase-change alloys", "design": {"base": "Se", "second": "Te", "second_percent": 24, "third": "Ge", "third_percent": 20, "fourth": "As", "fourth_percent": 28}, "nominal_atomic_percent": {"As": 28.0, "Ge": 20.0, "Se": 28.0, "Te": 24.0}, "method": "One cell of this glass, which learned potentials quenched from the melt and DFT then relaxed. One cell's values scatter about the glass's. The melts were cooled under a load, which was chosen to bring six trial glasses near their measured densities. So fast a quench leaves more disorder than a real glass has, and the composition may really crystallise or unmix. VASP then calculated the cells in r²SCAN+rVV10 at one k-point, without spin. A cell counts as relaxed if no force is over 0.15 eV/Å. A learned potential proposes how the ions follow a strain or a field, and directions in which it slides are pinned. That can leave one cell's modulus a fifth too high. The moduli are Voigt's averages, an upper bound. Neighbours are counted within 0.4 Å of the sum of their covalent radii but not across four-membered rings, and their means are over the atoms. The mean bond length averages each kind of bond's median. The formation energy is from the elements' crystals and molecules, whose runs had their own cutoff and k-meshes, with no correction. The electrons' responses are plain r²SCAN's. The spectrum is of independent electrons on a finer mesh, with the empty bands raised by HSE06's shift. Tauc's line is fitted where α is 100,000 to 400,000 per cm. The index is at 1550 nm, from that spectrum alone. The index leaves out the defects' absorption, below the Tauc gap or under 0.25 eV in r²SCAN. A nearly gapless cell's index can be a fifth from the others'.", "check_against_measurements": {"summary": "Against measurements on chalcogenide films and glasses, this method's mean error, and its root-mean-square error in a change, were: density 3% low and 4% (32 cases, and 1 with no value); Young's modulus 14% low and 20% (32 cases); index 7% high and 11% (18 cases); dielectric constant κ 4% high and 24% (8 cases, and 2 with no value); Tauc gap 22% low and 29% (27 cases). Over amorphous materials of all sorts, they were 1% high and 2% for 50 bond lengths, and 1% high and 13% for 53 coordination numbers. Between like materials the Tauc gap did no better than predicting no change. There were too few cases to judge dielectric constant κ. No formation energy or thermal conductivity was compared.", "properties": {"density": {"bar": "met", "least_change_taken_as_resolved": "10%"}, "Young's modulus": {"bar": "missed, with an error in a change of 20%, against a bar of 13% and 44% for predicting no change", "least_change_taken_as_resolved": "22%"}, "refractive index": {"bar": "missed, with an error in a change of 11%, against a bar of 3.5% and 22% for predicting no change", "least_change_taken_as_resolved": "13%"}, "mean bond length": {"bar": "missed, with an error in a change of 2.7% among films, against a bar of 2% and 22% for predicting no change", "least_change_taken_as_resolved": "4%"}, "mean coordination number": {"bar": "missed, with an error in a change of 13% (15% among films), against a bar of 10% and 69% for predicting no change", "least_change_taken_as_resolved": "17%"}}, "failed": {"Tauc gap, between like materials": "an error in a change of 29%, against a bar of 9% and 24% for predicting no change"}}, "atoms_in_the_cell": {"As": 28, "Ge": 20, "Se": 28, "Te": 24}, "density_g_per_cm3": 4.774, "youngs_modulus_gpa": 18.759, "mean_coordination": 2.7, "mean_bond_length_angstrom": 2.515, "formation_energy_ev_per_atom": -0.012, "static_dielectric_constant": 15.596, "refractive_index": 3.455, "tauc_gap_ev": 0.89, "bulk_modulus_gpa": 14.124, "shear_modulus_gpa": 7.335, "electronic_dielectric_constant": 10.216, "hse06_gap_between_levels_at_gamma_ev": 0.861, "failures": [], "structure_from_the_learned_potential": {"cubic_cell_side_angstrom": 14.502, "positions_angstrom": {"As": [[10.032, 4.99, 6.634], [14.248, 0.411, 2.956], [9.29, 4.643, 12.894], [6.501, 13.842, 10.153], [13.059, 12.986, 14.441], [2.156, 10.447, 6.223], [10.884, 6.877, 7.981], [9.136, 5.999, 9.547], [1.285, 4.62, 12.144], [6.92, 7.905, 2.44], [14.147, 0.639, 0.478], [3.778, 4.602, 11.756], [1.141, 7.003, 11.398], [0.763, 4.062, 1.817], [14.449, 10.814, 11.602], [8.516, 13.179, 8.931], [2.751, 3.866, 8.848], [0.627, 11.822, 13.734], [7.877, 5.621, 5.628], [9.574, 1.718, 11.191], [9.664, 9.011, 7.537], [3.784, 7.191, 7.119], [3.532, 6.903, 10.763], [5.354, 0.084, 8.049], [7.075, 2.246, 11.198], [10.516, 9.554, 4.309], [6.709, 1.012, 2.79], [4.066, 13.463, 1.107]], "Ge": [[0.517, 3.089, 8.059], [10.498, 9.122, 0.244], [4.42, 8.045, 4.851], [4.236, 12.391, 8.46], [1.24, 12.658, 5.425], [1.439, 1.427, 13.296], [1.749, 0.034, 8.389], [12.365, 12.222, 4.579], [10.461, 3.564, 1.587], [12.345, 2.097, 14.092], [7.691, 7.908, 6.534], [8.556, 6.247, 3.324], [1.927, 5.25, 14.444], [12.169, 13.719, 12.25], [11.483, 5.1, 4.665], [4.262, 7.885, 0.173], [9.138, 1.049, 8.807], [12.612, 9.5, 12.551], [8.436, 0.494, 5.537], [9.746, 7.886, 10.948]], "Se": [[7.336, 13.166, 6.748], [5.056, 6.445, 3.166], [10.55, 4.587, 10.843], [8.74, 9.654, 9.72], [1.761, 7.638, 0.31], [8.242, 4.453, 1.725], [10.187, 11.749, 5.317], [14.184, 1.026, 8.879], [13.027, 12.379, 10.467], [1.878, 12.257, 8.965], [13.607, 12.976, 6.424], [11.404, 2.943, 3.671], [4.433, 11.118, 6.458], [10.919, 6.734, 3.024], [8.679, 14.216, 3.317], [9.394, 10.089, 2.158], [2.374, 0.212, 6.079], [12.125, 7.931, 10.849], [0.69, 6.575, 9.019], [10.176, 1.496, 0.4], [12.796, 8.469, 0.217], [7.09, 4.601, 11.97], [5.464, 11.668, 10.356], [12.856, 1.518, 11.853], [10.609, 10.754, 13.0], [12.014, 14.033, 3.076], [10.406, 1.078, 6.761], [2.578, 9.402, 4.045]], "Te": [[6.576, 11.003, 14.092], [1.197, 12.687, 2.798], [6.408, 13.805, 14.392], [3.515, 1.41, 9.779], [14.016, 5.564, 5.38], [3.896, 4.601, 6.574], [2.836, 2.722, 2.89], [13.085, 9.9, 3.714], [0.3, 2.879, 5.448], [4.626, 8.767, 12.179], [4.538, 4.964, 14.26], [7.187, 2.772, 8.581], [9.512, 13.716, 12.064], [5.92, 7.892, 8.435], [8.867, 7.333, 13.416], [6.744, 2.385, 5.108], [4.823, 13.903, 3.588], [13.385, 4.78, 9.1], [12.316, 4.679, 0.012], [3.675, 1.613, 0.459], [2.267, 13.513, 12.579], [6.747, 9.497, 4.582], [0.752, 6.452, 2.945], [4.641, 10.395, 1.503]]}}, "structure_relaxed_by_dft": {"cubic_cell_side_angstrom": 14.532, "positions_angstrom": {"As": [[10.096, 4.9, 6.688], [14.34, 0.428, 2.938], [9.227, 3.84, 12.941], [6.865, 13.83, 10.001], [13.03, 12.935, 14.469], [2.206, 10.553, 6.235], [10.747, 6.674, 8.274], [9.031, 5.721, 9.848], [1.035, 5.029, 12.181], [6.985, 7.982, 2.59], [14.188, 0.541, 0.431], [3.483, 5.025, 11.523], [0.847, 7.419, 11.55], [0.888, 4.288, 1.703], [14.189, 10.859, 11.497], [8.773, 12.963, 8.706], [3.394, 4.111, 8.378], [0.518, 11.835, 13.597], [7.941, 5.428, 5.666], [9.428, 1.777, 11.487], [9.476, 8.757, 7.784], [3.449, 6.431, 7.197], [3.214, 7.44, 10.835], [5.51, 0.033, 8.043], [7.037, 2.129, 10.945], [10.693, 9.517, 4.264], [6.907, 0.867, 2.457], [3.813, 13.733, 0.861]], "Ge": [[0.973, 3.354, 8.09], [10.347, 9.185, 0.233], [4.459, 8.178, 5.086], [4.357, 12.385, 8.532], [1.371, 12.811, 5.557], [1.169, 1.484, 13.066], [2.016, 0.124, 8.531], [12.501, 12.306, 4.669], [10.5, 3.632, 1.766], [12.347, 2.059, 14.286], [7.55, 7.65, 6.685], [8.585, 6.234, 3.397], [1.895, 5.688, 14.399], [11.944, 13.749, 12.387], [11.591, 5.216, 4.771], [4.138, 8.175, 0.402], [9.874, 0.737, 8.628], [12.394, 9.545, 12.539], [8.526, 14.514, 5.264], [9.46, 7.712, 11.23]], "Se": [[7.433, 12.868, 6.706], [5.083, 6.626, 3.203], [10.703, 4.512, 11.065], [8.445, 9.414, 9.878], [1.586, 8.019, 0.481], [8.262, 4.421, 1.831], [10.371, 11.661, 5.409], [0.098, 1.339, 9.122], [12.711, 12.471, 10.519], [1.942, 12.298, 8.899], [13.739, 13.129, 6.504], [11.453, 3.033, 3.849], [4.521, 11.052, 6.542], [10.954, 6.712, 3.017], [8.504, 13.646, 3.036], [9.504, 10.23, 2.194], [2.514, 0.328, 6.171], [11.849, 7.853, 11.001], [0.266, 7.07, 9.174], [10.268, 1.474, 0.742], [12.654, 8.558, 0.198], [7.125, 4.455, 11.994], [5.595, 11.784, 10.465], [12.625, 1.513, 11.975], [10.43, 10.829, 13.012], [12.11, 14.082, 3.116], [10.567, 0.558, 6.3], [2.649, 9.585, 4.029]], "Te": [[6.745, 11.176, 14.3], [1.258, 12.732, 2.926], [6.108, 13.913, 14.112], [3.889, 1.158, 9.955], [14.145, 5.651, 5.451], [4.238, 4.324, 5.906], [3.104, 3.012, 2.581], [13.239, 10.04, 3.679], [0.348, 2.992, 5.551], [4.486, 9.059, 12.37], [4.45, 5.288, 13.981], [7.62, 2.38, 8.384], [9.325, 13.861, 12.541], [5.591, 7.463, 8.44], [8.669, 7.437, 13.721], [7.071, 2.062, 4.884], [4.719, 14.257, 3.283], [13.606, 4.861, 9.092], [12.342, 4.627, 0.134], [3.562, 1.806, 0.093], [2.049, 13.604, 12.354], [7.05, 9.468, 4.759], [0.814, 6.612, 2.958], [4.905, 10.593, 1.728]]}}, "run_times": ["melt and quench on a learned NEP in LAMMPS, and an anneal on PET-MAD-S 1.6, 6 runs (100 atoms): 939 to 1,205 s each on 4 vCPUs (AMD EPYC).", "r²SCAN+rVV10 relaxation in VASP, 6 runs (100 atoms): 367 to 1,612 s each on 16 vCPUs (AMD EPYC).", "r²SCAN response to a field in VASP, 3 runs (100 atoms): 1,968 to 2,941 s each on 16 vCPUs (AMD EPYC).", "r²SCAN+rVV10 force constants in VASP, 3 runs (100 atoms): 437 to 811 s each on 16 vCPUs (AMD EPYC).", "r²SCAN+rVV10 elastic constants in VASP, 6 runs (100 atoms): 683 to 1,095 s each on 16 vCPUs (AMD EPYC, Intel Xeon).", "HSE06 levels in VASP, 4 runs (100 atoms): 269 to 322 s each on 16 vCPUs (AMD EPYC).", "r²SCAN optical spectrum in VASP, 4 runs (100 atoms): 424 to 1,045 s each on 16 vCPUs (AMD EPYC).", "r²SCAN response to a field in VASP, with no result: 102 s on 16 vCPUs (AMD EPYC)."]}